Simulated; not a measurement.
{"formula": "YZrBi", "space_group": "P4/nmm", "property": "magnetic moments under pressure", "method": {"name": "r²SCAN+rVV10, from cells of slightly less and more volume with the shape and atoms relaxed, at 0 K", "program": "dft", "known_error": "In our tests of r²SCAN on three strongly magnetic metals, the net moment's fall with pressure was within 12% of the measured one in two of them, but three times too small in YFe₂, and in 29 crystals whose d ln m/d ln V was 1 or more, another meta-GGA found no magnetic order in half, and typically differed by a factor of two in the rest."}, "notes": ["The values leave out spin–orbit coupling.", "The remaining notes are on the crystal's structure and ground state.", "r²SCAN+rVV10 can give a metal moments that are too large, or that the real one lacks, and can choose the wrong order."], "caution": "The crystal's structure or ground state is in some doubt; see the notes after the results.", "structure": {"origin_choice": 2, "cell": {"a": 4.341, "c": 8.4}, "sites": [["Y", "2c", 0.25, 0.25, 0.353], ["Zr", "2a", 0.75, 0.25, 0], ["Bi", "2c", 0.25, 0.25, 0.7356]], "relaxed_in": "r²SCAN+rVV10", "starting_structure": "a calculated one from the Alexandria database"}, "values": {"log_moment_slope_with_log_volume": 2.61, "hydrostatic_bulk_modulus_GPa": 81.4}, "ground_state": {"method": "r²SCAN+rVV10", "program": "dft", "energy_above_hull_meV_per_atom": 39, "magnetic_order": "ferromagnetic", "kind_of_order_is_decided_in_this_method": false}, "notes_on_the_results": {"notes": ["With 2% less and more volume (steps of 0.02 in ln V), and the shape and atoms relaxed, in the same magnetic order, the pressure changes by +1.70 and −1.56 GPa, which is a bulk modulus of 81.4 GPa. Each 1% of volume changes a by 0.35% and c by 0.30%.", "The integral of the spin density's size, which is 0.19 μB per atom, changes by −5.81% when squeezed and by +4.63% when stretched, so d ln m/d ln V is 2.61. The net moment changes by −0.028 and +0.022 μB per formula unit.", "The remaining notes are on the crystal's structure and ground state.", "The magnetic order is undecided, since a rougher run with opposed spins, which are slight within the atomic spheres, ended near or below parallel spins and wasn't followed up."]}, "run_times": {"this_property": ["r²SCAN+rVV10 relaxation in a fixed cell, 5 runs (6 atoms, 512 k-points, spin-polarised): from 12 s (1 step) to 20 s (3 steps) on 16 vCPUs (AMD EPYC), summing to 77 s."]}}